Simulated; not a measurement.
{"formula": "TiO2", "space_group": "P4_2/mnm", "property": "core-level shift in X-ray photoemission", "of": {"line": "O 1s", "reference": "IrO₂, in space group 136"}, "method": {"name": "r²SCAN without spin–orbit coupling, with a core electron taken out of one atom in a supercell of 48 atoms, and the valence electrons relaxed (ΔSCF). Our own script subtracts the reference crystal's result", "program": "VASP 6.6.1, with our DFT code and pydefect 0.10.1 for a charged supercell's images", "known_error": "In our tests on 16 lines of oxides with a gap, 11 shifts were 0.4 to 1.5 eV above the measured ones, by 1.1 on average, and the others, which were Ti's and those of the narrow-gap Bi₂O₂Se, were up to 0.8 below them."}, "notes": ["The hole leaves the supercell charged. The screening part includes a correction of +0.38 eV for its periodic images, with the electrons' permittivity of 6.6 to 7.8 that our DFT code gives in r²SCAN.", "Counted from the valence band's top, as the known error's measurements of such crystals are too, a shift tells as much of that top as of the atom's charge. Counted from the Fermi level, as most spectra are, the line would lie higher by up to that top's real distance from the conduction band. The top is r²SCAN's, whose error differs between kinds of state, so a small shift between two crystals with unlike tops may be the functional's.", "A positive shift is a higher binding energy than the reference's. The initial-state part is from the level's depth in the ground state, and the screening part is positive where the hole is screened less well than in the reference. Satellites, vibrations and surfaces are left out.", "The level's depth is from the crystal's own cell, and the screening part from two runs of the supercell with the same settings, with the hole and without. There the hole's atom is a species of its own, and the others may have softer PAW files.", "The reference was calculated at its measured structure.", "The remaining notes are on the crystal's structure and ground state.", "A real form can lie above another if it is made at high pressure or temperature. DFT can also misrank two forms, as r²SCAN puts rutile above anatase, and hcp Co above bcc.", "The gap in r²SCAN is typically 20 to 30% too narrow, by our tests."], "structure": {"cell": {"a": 4.597, "c": 2.954}, "sites": [["Ti", "2a", 0, 0, 0], ["O", "4f", 0.3046, 0.3046, 0]], "relaxed_in": "r²SCAN", "starting_structure": "a measured one from the Crystallography Open Database"}, "values": {"binding_energy_from_the_valence_band_top_eV": 528.03, "binding_energy_shift_eV": -1.97, "initial_state_part_eV": -2.94, "screening_part_eV": 0.98, "counted_from": "the valence band's top", "reference_counted_from": "the Fermi level"}, "ground_state": {"method": "r²SCAN", "program": "our DFT code", "energy_above_hull_meV_per_atom": 14, "magnetic_order": "none"}, "notes_on_the_results": {"notes": ["The remaining notes are on the crystal's structure and ground state.", "The crystal lies 14 meV per atom above another structure of this formula, a measured one (COD 7206075) in space group I4_1/amd."]}, "run_times": {"this_property": ["Our DFT code, r²SCAN DFPT permittivity and Born charges with their ground state (6 atoms, 300 k-points, further k-points of its own for the field's response): 8 s on 4 vCPUs (AMD EPYC).", "pydefect, image-charge correction: 2 s on 4 vCPUs (AMD EPYC).", "Its runs, timed or not, include those on its reference."]}}